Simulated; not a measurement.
{"formula": "MgHg2S3", "space_group": "Imm2", "property": "large polarons", "method": {"name": "r²SCAN+rVV10, by Fröhlich's model and Feynman's solution of it, from the band masses, the Born charges and the vibrations at Γ, with the response to a field in r²SCAN", "program": "dft", "known_error": "In our tests on six simple semiconductors and halides, the electrons' coupling lay within 20% of the value that follows from measurements in five (listed by Devreese, arXiv:cond-mat/0004497) and was half of it in CuCl (whose measured phonon we took from memory), and holes, edges of d or f bands and compounds of Pb, Bi or Po weren't tested."}, "notes": ["Spin–orbit coupling is left out. Where an edge is made of the levels of Hg, other than s levels, it can change that carrier's mass severalfold, and the other values change with the mass.", "Masses are in electron masses, at the polar phonons' energy from each band edge, and α is the Fröhlich coupling. The model leaves out short-range forces, which can trap a carrier whatever its α.", "The remaining notes are on the crystal's structure and ground state.", "Without spin–orbit coupling, a narrow gap in r²SCAN+rVV10 of a compound of Sb, Te, Hg or Tl can be too wide as well as too narrow."], "caution": "Some of these results are doubtful; see the notes after them.", "structure": {"cell": {"a": 4.125, "b": 12.313, "c": 5.781}, "sites": [["Mg", "2a", 0, 0, 0], ["Hg", "4d", 0, 0.3348, 0.0057], ["S", "2b", 0, 0.5, 0.2739], ["S", "4d", 0, 0.161, 0.2455]], "relaxed_in": "r²SCAN+rVV10", "starting_structure": "a calculated one from the Alexandria database"}, "values": {"electron_frohlich_coupling": 0.706, "electron_polaron_binding_meV": 19, "electron_polaron_mass_m_e": 0.15, "hole_frohlich_coupling": 1.55, "hole_polaron_binding_meV": 42, "hole_polaron_mass_m_e": 0.77, "mean_longitudinal_polar_phonon_meV": 26}, "ground_state": {"method": "r²SCAN+rVV10", "program": "dft", "energy_above_hull_meV_per_atom": 54, "magnetic_order": "none"}, "notes_on_the_results": {"notes": ["ε∞ is 6.53 and ε₀ is 14.0, and 1/ε∞ − 1/ε₀, as a mean over directions, is 0.0818. The longitudinal polar modes that screen most lie between 8 and 46 meV. One mean stands for them only roughly.", "Electrons, at Γ: the conductivity mass is 0.13, and α uses ⟨√m⟩² = 0.13. Summed over the polar modes, α is 0.71, and with a mean phonon of 26 meV the length √(ħ/2mω) is 33.6 Å. The polaron is bound by 18.6 meV, and its mass is 0.15.", "Holes, at Γ: the conductivity mass is 0.49, and α uses ⟨√m⟩² = 0.63. Summed over the polar modes, α is 1.55, and with a mean phonon of 26 meV the length √(ħ/2mω) is 15.1 Å. The polaron is bound by 41.6 meV, and its mass is 0.77. With the band's anisotropy, the coupling adds to the polaron's mass, to first order, as α = 2.46 would in a round band. By direction and band, the masses run from about 0.11 to 5.2 or more, so one mass stands for them only roughly. The band is no ellipsoid, and by a rough estimate its warping could change the polaron's mass by a tenth to a fifth.", "Each band within 0.12 eV of an edge is calculated out to 0.4 Å⁻¹ from it, and interpolated smoothly between the calculated directions. The conductivity mass is from the carriers' mean squared speed in those bands, by Boltzmann's weights. Their kT is set to two fifths of the phonons' energy, so that a parabolic band's current would be carried at that energy.", "For the coupling and the range of masses, a band is taken as a parabola in each direction, which understates α and the polaron's mass where it flattens further out. Where it doesn't reach the phonons' energy, the parabola is fitted where it comes nearest to that, and is rough. In the coupling, a split-off band counts by its Boltzmann factor at 300 K, or is left out if it's over 0.04 eV away and flat in some direction. A polaron's mass is the conductivity mass times the factor that Feynman's whole solution gives for the ellipsoid that best fits its band.", "With so narrow a calculated gap, ε∞ and a light band's mass can be far off, and the polarons' values with them."]}, "run_times": {"this_property": ["r²SCAN+rVV10 finite-difference Γ-point phonons with their ground state (6 atoms, 144 k-points): 34 s on 16 vCPUs (AMD EPYC).", "r²SCAN DFPT permittivity and Born charges with their ground state (6 atoms, 144 k-points, 972-point k-mesh for the density and further k-points of its own for the field's response): 2.5 min on 4 vCPUs (Intel Xeon 6975P-C).", "r²SCAN+rVV10 single point with band energies (6 atoms, 144 k-points, bands at 56 k-points): 12 s on 4 vCPUs (AMD EPYC).", "Together these used 20 vCPU-minutes."]}}